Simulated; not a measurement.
{"material": "amorphous SiO₂/largely crystalline HfO₂ with an oxide layer of 50% B and 50% Pa, at 3.6×10¹⁴ cations/cm²", "family": "thinner and thicker dipole layers between amorphous silica and largely crystalline hafnia", "design": {"dopant": "Pa", "codopant": "B", "share": 50, "cations": 4}, "added_cations_1e14_per_cm2": {"B": 1.81, "Pa": 1.81}, "method": "Learned potentials made this structure. NEP89 quenched the two films, and PET-MAD relaxed them, and then, with every mass set to 25 u, melted the middle of the stack at 5000 K, held it at 3200 K for 4.5 ps, cooled it to 1400 K in 9 ps and then to 100 K, and relaxed it. r²SCAN at 500 eV (PAW, Γ point, dipole correction) then relaxed it for up to 12 steps, towards 0.12 eV/Å. Atoms tagged 0 stayed where the potentials put them, and those tagged 2 moved as one body. The undoped stacks' and crystalline oxides' values were calculated beforehand in the DFT code, with the same PAW files. A threshold shift is the vacuum step of a blank, which is the same stack with a layer of HfO₂, less this stack's. The blank's layer has as many cations as this one. What HSE06 adds to the blank is taken from a blank with eight. No cell was tested for whether bonds still join the silica to the hafnia.", "check_against_measurements": "At this dose the method failed its check. With La, Al and Y, mean shifts from the blank were 0.165 V off, where predicting no shift gives 0.166, though the three came out in the measured order. From the stack with no layer, which wasn't the check's zero, they were 0.05 V off. The measured values were interpolated or scaled from other doses, and the other elements and quantities are unchecked at this one. No measured shift was compared for B. No measured shift was compared for Pa.", "limits": "There is no silicon channel, gate metal or fixed charge, and the layer was put at the interface by hand. The potentials have no explicit long-range electrostatics. PET-MAD's energies favour large dipoles more than r²SCAN's do, so it probably exaggerates differences between layers. The slab's free faces can set its gap. The melt's height is fixed by an assumed volume for each oxide, which the added thickness mostly repeats.", "note": "This is one small glass. Its step scatters from glass to glass by 0.6 to 1.2 V, depending on the layer, so only the mean of many is a prediction. A state's shares are as the DFT code divides it among the atoms, and another division would give other shares.", "zero_of_the_shifts": "The blank only adds HfO₂ to HfO₂, which should shift nothing, yet its vacuum step lies 0.21 ± 0.05 V from that of the stack with no layer, for an unknown cause. So the zero of these shifts is unsure by about that much, and those from the blank were mostly more negative than the measured ones.", "threshold_shift_of_all_cells_V": {"mean": -0.231, "standard_error": 0.065, "cells": 126, "mean_from_the_stack_with_no_layer": -0.014}, "r2SCAN": {"vacuum_step_hafnia_less_silica_eV": -1.057, "slab_gap_eV": 2.408, "highest_filled_state_shares": {"O": 0.94, "Si": 0.0, "Hf": 0.05, "Pa": 0.0, "B": 0.0}, "lowest_empty_state_shares": {"O": 0.09, "Si": 0.0, "Hf": 0.0, "Pa": 0.91, "B": 0.0}, "threshold_shift_V": -0.542, "largest_force_left_eV_per_angstrom": 0.098, "dopants": {"B": {"effective_coordination_number": 2.99, "oxygen_bond_angstrom": 1.37, "share_of_its_oxygens_on_Si": 0.5, "share_of_its_oxygens_on_Hf": 0.33}, "Pa": {"effective_coordination_number": 4.62, "oxygen_bond_angstrom": 2.129, "share_of_its_oxygens_on_Si": 0.44, "share_of_its_oxygens_on_Hf": 0.44}}, "Si_O_Si_bridges": 42, "oxygens_on_one_Si": 12, "O_O_bonds": 0}, "structure_from_the_learned_potentials": {"cell_angstrom": [10.5, 10.5, 28.0], "elements": "O O Si O O Si O Si Si O O O Si O O O O O O O O O O Si O O O O O Si Si O Si Si O O O O Si O O O O Si Si O Si Si Si O O Si Si O Si O O O Si O O O Si O Si O O Si O O O Si O O Hf O O O Hf O Hf O O O O O O Hf O O Hf O O O O O Hf O Hf O Hf O Hf O Hf Hf O Hf Hf Hf O Hf O O Hf O O Hf O Hf O Hf O O O O O O O O Hf Hf O Hf O O O O Hf O Hf O O O O O O O O O Pa Pa B B O O", "tags": "101110010000011110111100011001100101111000100010100000101101001000011010121221211211122112111121122211222212222121212122112212211112111222211212111111111111", "positions_angstrom": [[7.077, 7.359, 11.641], [4.267, 9.809, 8.852], [10.042, 2.738, 12.119], [5.574, 7.406, 13.737], [10.262, 2.928, 13.701], [1.011, 0.326, 6.804], [6.202, 9.382, 6.931], [4.739, 1.572, 11.225], [4.406, 6.244, 7.273], [1.91, 1.123, 5.703], [3.037, 5.492, 7.664], [6.726, 3.792, 5.243], [10.164, 8.204, 6.692], [1.033, 6.267, 10.122], [7.804, 7.631, 18.528], [0.694, 5.116, 14.865], [9.142, 6.656, 16.35], [7.624, 4.59, 7.662], [1.871, 9.996, 10.62], [2.983, 3.195, 14.035], [6.27, 2.231, 17.306], [3.58, 1.314, 10.113], [8.337, 10.475, 7.922], [10.288, 6.881, 9.233], [7.386, 8.302, 8.97], [1.872, 3.905, 9.389], [8.381, 2.582, 11.789], [5.408, 3.419, 7.525], [9.9, 5.67, 8.227], [1.202, 0.124, 12.008], [7.11, 7.396, 13.282], [10.489, 1.35, 7.51], [3.357, 1.663, 6.23], [1.383, 4.766, 10.668], [8.288, 2.269, 6.59], [0.055, 4.015, 11.274], [2.514, 4.746, 11.814], [3.71, 7.044, 15.027], [7.918, 8.156, 10.498], [9.252, 4.658, 5.74], [2.946, 2.609, 7.51], [0.332, 9.541, 6.078], [0.354, 9.537, 12.878], [2.288, 4.052, 7.839], [7.985, 3.82, 6.271], [8.599, 2.178, 9.226], [7.554, 2.637, 10.361], [4.647, 9.438, 7.31], [2.857, 10.484, 9.405], [0.233, 6.815, 6.056], [1.908, 10.267, 8.028], [6.268, 4.406, 8.514], [8.918, 1.454, 7.828], [4.84, 5.424, 5.907], [8.078, 5.654, 15.6], [10.433, 8.205, 8.306], [7.893, 6.195, 14.049], [6.752, 3.996, 9.992], [7.622, 9.087, 7.585], [9.26, 7.279, 10.398], [4.16, 0.255, 6.457], [5.475, 5.844, 8.482], [10.398, 3.711, 15.143], [4.175, 7.852, 7.063], [10.364, 5.351, 6.695], [8.543, 8.26, 6.532], [1.026, 4.237, 6.838], [3.594, 4.069, 12.845], [4.442, 5.332, 13.437], [4.233, 2.712, 5.313], [6.324, 1.601, 10.586], [5.255, 3.833, 5.928], [4.01, 1.884, 16.38], [6.632, 0.743, 22.696], [7.45, 2.821, 18.772], [6.635, 4.243, 22.706], [1.381, 0.741, 22.697], [7.82, 0.641, 18.991], [2.676, 9.484, 22.328], [10.334, 9.431, 17.247], [6.077, 5.974, 18.386], [9.402, 2.491, 20.937], [5.159, 0.672, 19.146], [0.05, 0.766, 19.067], [7.979, 4.84, 18.637], [9.074, 7.743, 22.749], [6.68, 5.99, 20.745], [5.734, 0.672, 16.022], [5.492, 3.98, 19.086], [6.677, 9.493, 20.739], [2.271, 5.687, 18.639], [2.397, 1.045, 18.359], [2.598, 8.44, 17.705], [5.406, 7.789, 19.171], [6.681, 2.5, 20.743], [4.219, 10.441, 14.808], [9.336, 6.39, 18.342], [1.429, 5.987, 20.745], [2.679, 2.487, 22.33], [6.633, 7.744, 22.698], [6.505, 9.429, 18.59], [6.685, 5.722, 16.437], [7.928, 9.49, 22.323], [4.149, 9.486, 20.937], [0.015, 0.741, 21.223], [7.929, 2.489, 22.327], [2.313, 0.812, 12.93], [7.929, 5.99, 22.33], [2.678, 5.985, 22.332], [0.014, 7.74, 21.224], [3.822, 7.737, 22.755], [4.183, 2.264, 18.329], [3.827, 4.236, 22.757], [1.796, 10.098, 15.506], [5.263, 7.738, 21.227], [5.053, 9.454, 16.997], [4.151, 5.988, 20.944], [2.716, 1.354, 14.81], [1.381, 7.737, 22.7], [0.018, 4.24, 21.227], [0.235, 4.44, 19.096], [1.361, 9.62, 18.616], [9.073, 0.738, 22.748], [9.4, 9.491, 20.931], [4.06, 5.94, 18.012], [3.821, 0.732, 22.75], [1.431, 2.497, 20.743], [7.378, 10.113, 16.766], [9.238, 2.505, 17.778], [8.032, 9.694, 11.054], [3.447, 8.791, 15.951], [5.268, 4.24, 21.231], [0.793, 2.742, 16.163], [0.852, 2.609, 18.332], [2.65, 3.695, 18.475], [4.154, 2.49, 20.943], [1.427, 9.488, 20.741], [9.077, 4.238, 22.75], [5.263, 0.738, 21.225], [6.765, 1.208, 14.345], [9.064, 0.526, 17.421], [1.384, 4.24, 22.705], [5.132, 0.322, 12.196], [9.401, 5.99, 20.941], [4.521, 3.017, 11.937], [7.788, 8.843, 13.709], [0.128, 1.324, 11.599], [1.07, 7.434, 15.186], [8.868, 4.196, 15.543], [9.442, 0.401, 15.244], [10.333, 9.147, 14.976], [7.236, 0.245, 12.681], [4.546, 6.548, 14.084], [0.962, 6.158, 15.705], [1.121, 5.946, 17.059], [0.266, 7.648, 19.151]]}, "structure_after_r2SCAN": {"cell_angstrom": [10.5, 10.5, 28.0], "elements": "O O Si O O Si O Si Si O O O Si O O O O O O O O O O Si O O O O O Si Si O Si Si O O O O Si O O O O Si Si O Si Si Si O O Si Si O Si O O O Si O O O Si O Si O O Si O O O Si O O Hf O O O Hf O Hf O O O O O O Hf O O Hf O O O O O Hf O Hf O Hf O Hf O Hf Hf O Hf Hf Hf O Hf O O Hf O O Hf O Hf O Hf O O O O O O O O Hf Hf O Hf O O O O Hf O Hf O O O O O O O O O Pa Pa B B O O", "tags": "101110010000011110111100011001100101111000100010100000101101001000011010121221211211122112111121122211222212222121212122112212211112111222211212111111111111", "positions_angstrom": [[6.902, 7.248, 11.431], [4.267, 9.809, 8.852], [9.963, 2.561, 11.838], [5.33, 7.272, 13.53], [10.229, 2.581, 13.429], [1.011, 0.326, 6.804], [6.202, 9.382, 6.931], [4.69, 1.446, 11.176], [4.406, 6.244, 7.273], [1.91, 1.123, 5.703], [3.037, 5.492, 7.664], [6.726, 3.792, 5.243], [10.164, 8.204, 6.692], [1.007, 6.238, 10.127], [7.24, 7.314, 18.062], [0.356, 4.896, 14.502], [8.781, 6.273, 16.006], [7.624, 4.59, 7.662], [1.834, 9.783, 10.514], [2.708, 3.054, 13.89], [5.77, 2.056, 16.931], [3.464, 1.24, 10.124], [8.337, 10.475, 7.922], [10.288, 6.881, 9.233], [7.386, 8.302, 8.97], [1.845, 3.872, 9.363], [8.285, 2.455, 11.719], [5.408, 3.419, 7.525], [9.9, 5.67, 8.227], [1.013, -0.022, 11.759], [6.852, 7.18, 13.058], [10.489, 1.35, 7.51], [3.357, 1.663, 6.23], [1.308, 4.712, 10.626], [8.288, 2.269, 6.59], [-0.046, 3.923, 11.131], [2.423, 4.657, 11.768], [3.36, 6.9, 14.669], [7.877, 8.128, 10.485], [9.252, 4.658, 5.74], [2.946, 2.609, 7.51], [0.332, 9.541, 6.078], [0.103, 9.398, 12.576], [2.288, 4.052, 7.839], [7.985, 3.82, 6.271], [8.599, 2.178, 9.226], [7.455, 2.558, 10.303], [4.647, 9.438, 7.31], [2.833, 10.409, 9.389], [0.233, 6.815, 6.056], [1.908, 10.267, 8.028], [6.268, 4.406, 8.514], [8.918, 1.454, 7.828], [4.84, 5.424, 5.907], [7.715, 5.309, 15.217], [10.433, 8.205, 8.306], [7.589, 5.885, 13.682], [6.724, 3.97, 9.988], [7.622, 9.087, 7.585], [9.248, 7.286, 10.399], [4.16, 0.255, 6.457], [5.475, 5.844, 8.482], [10.102, 3.481, 14.792], [4.175, 7.852, 7.063], [10.364, 5.351, 6.695], [8.543, 8.26, 6.532], [1.026, 4.237, 6.838], [3.465, 3.902, 12.776], [4.371, 5.109, 13.374], [4.233, 2.712, 5.313], [6.212, 1.547, 10.439], [5.255, 3.833, 5.928], [3.48, 1.716, 16.102], [6.03, 0.535, 22.261], [6.935, 2.579, 18.391], [6.033, 4.034, 22.271], [0.779, 0.533, 22.262], [7.305, 0.398, 18.562], [2.075, 9.275, 21.893], [9.77, 9.261, 16.759], [5.622, 5.742, 17.953], [8.8, 2.282, 20.502], [4.622, 0.479, 18.712], [-0.535, 0.537, 18.643], [7.435, 4.574, 18.293], [8.472, 7.534, 22.314], [6.078, 5.781, 20.309], [5.156, 0.469, 15.745], [4.934, 3.779, 18.687], [6.075, 9.284, 20.304], [1.914, 5.53, 18.249], [1.831, 0.858, 18.004], [2.064, 8.209, 17.375], [4.85, 7.548, 18.753], [6.079, 2.291, 20.307], [3.656, 10.281, 14.564], [8.856, 6.069, 18.001], [0.827, 5.779, 20.309], [2.077, 2.278, 21.895], [6.031, 7.536, 22.263], [6.001, 9.128, 18.176], [6.31, 5.377, 16.016], [7.326, 9.281, 21.888], [3.547, 9.277, 20.502], [-0.587, 0.532, 20.788], [7.328, 2.28, 21.892], [2.025, 0.729, 12.719], [7.327, 5.781, 21.894], [2.076, 5.776, 21.897], [-0.588, 7.531, 20.788], [3.22, 7.528, 22.32], [3.652, 2.112, 18.016], [3.225, 4.027, 22.321], [1.244, 9.906, 15.182], [4.661, 7.529, 20.792], [4.53, 9.186, 16.659], [3.55, 5.779, 20.509], [2.147, 1.281, 14.615], [0.779, 7.528, 22.264], [-0.584, 4.032, 20.792], [-0.398, 4.242, 18.672], [0.783, 9.411, 18.193], [8.472, 0.529, 22.313], [8.798, 9.283, 20.496], [3.631, 5.702, 17.486], [3.22, 0.523, 22.315], [0.83, 2.288, 20.308], [6.838, 9.87, 16.349], [8.72, 2.284, 17.332], [7.976, 9.635, 11.124], [2.927, 8.594, 15.604], [4.666, 4.031, 20.796], [0.44, 2.507, 15.849], [0.323, 2.395, 18.024], [2.108, 3.526, 18.188], [3.552, 2.281, 20.508], [0.825, 9.279, 20.306], [8.475, 4.03, 22.315], [4.661, 0.529, 20.79], [6.338, 1.12, 14.22], [8.493, 0.334, 16.973], [0.782, 4.031, 22.27], [5.148, 0.172, 12.081], [8.8, 5.781, 20.505], [4.438, 2.861, 11.928], [7.62, 8.546, 13.577], [0.012, 1.182, 11.198], [0.723, 7.222, 14.852], [8.533, 3.864, 15.067], [8.878, 0.154, 14.606], [9.924, 8.877, 14.564], [7.207, 0.166, 12.767], [4.324, 6.386, 13.878], [0.616, 5.935, 15.351], [0.772, 5.699, 16.688], [-0.353, 7.496, 18.716]]}, "run_times": ["melt and quench of 2 cells with the learned potential PET-MAD, 64 runs (156 atoms): 2,902 to 4,770 s each on 4 vCPUs (AMD EPYC).", "r²SCAN relaxation, 127 runs (156 atoms): 248 to 3,036 s each on 16 vCPUs (AMD EPYC, Intel Xeon).", "HSE06 single point, 4 runs (156 atoms): 382 to 562 s each on 16 vCPUs (AMD EPYC)."]}